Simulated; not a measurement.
{"formula": "Ni2IrSb", "space_group": "P4/mmm", "property": "relaxed structure and formation energy", "method": {"name": "r²SCAN", "program": "dft", "known_error": "On compounds other than oxides and halides in our tests, it missed measured formation enthalpies by 0.06 eV per atom and volumes by 1.6% on average. Its competing phases and elements may have used any of our builds. Put on one zero, their energies agreed within 0.13 meV per atom in nine of ten, but about one magnetic run in fifty ended in another state."}, "notes": ["A learned potential took the relaxation's first steps, and DFT finished it. No distortion of lower symmetry was looked for, except any that an order of spins or orbitals brings, so the crystal may be unstable against one.", "The values with spin–orbit coupling rest on a further run, with no atom moved. All the others leave it out.", "The hull is built from a list of measured and predicted phases of these elements, in the same method. Most of those were relaxed by a learned potential and then loosely by DFT, which in a few left the potential's cell as it was.", "In our tests the cohesive energies of 22 transition metals missed by 0.4 eV per atom on average, and a compound carries its elements' errors in proportion.", "The states at the Fermi level are averaged over about 0.1 eV.", "The formation energy is relative to ferromagnetic fcc Ni, fcc Ir and rhombohedral Sb.", "Our list of phases has no other structure of this formula, so none was compared."], "structure": {"cell": {"a": 3.825, "c": 3.728}, "sites": [["Ni", "2e", 0, 0.5, 0.5], ["Ir", "1a", 0, 0, 0], ["Sb", "1c", 0.5, 0.5, 0]], "relaxed_in": "r²SCAN", "before_relaxation": {"source": "a calculated one from the Alexandria database", "space_group": "P4/mmm", "cell": {"a": 3.859, "c": 3.773}, "sites": [["Ni", "2e", 0, 0.5, 0.5], ["Ir", "1a", 0, 0, 0], ["Sb", "1c", 0.5, 0.5, 0]]}}, "values": {"formation_energy_eV_per_atom": -0.056, "energy_above_hull_meV_per_atom": 112, "cohesive_energy_eV_per_atom": 4.8, "band_gap_eV": 0.0, "states_at_fermi_level_per_eV_per_atom": 0.49, "unenhanced_sommerfeld_coefficient_mJ_per_K2_per_mol_of_atoms": 1.15, "density_g_per_cm3": 13.13, "volume_Å3_per_atom": 13.64, "magnetic_order": "none", "formation_energy_with_spin_orbit_eV_per_atom": -0.047, "band_gap_with_spin_orbit_eV": 0.0, "states_at_fermi_level_with_spin_orbit_per_eV_per_atom": 0.5, "dimensions_of_bonding": 3, "is_polar": false, "nearest_neighbours_Å": {"Ni–Ir": 2.67, "Ni–Sb": 2.67}, "neighbours": {"Ni": "4 Ir at 2.67 Å, 4 Sb at 2.67 Å and 4 Ni at 2.70 Å [cuboctahedron]", "Ir": "8 Ni at 2.67 Å and 4 Sb at 2.70 Å [cuboctahedron]", "Sb": "8 Ni at 2.67 Å and 4 Ir at 2.70 Å [cuboctahedron]"}, "shortest_distances_of_other_pairs_Å": {"Ir–Ir": 3.73, "Sb–Sb": 3.73}, "lowest_mixture_of_other_formulas": [{"formula": "IrSb2", "space_group": "P2_1/c", "share_of_atoms": 0.375, "formation_energy_eV_per_atom": -0.434, "structure_is_from": "the Materials Project"}, {"formula": "Ni", "share_of_atoms": 0.375}, {"formula": "NiIr", "space_group": "I4_1/amd", "share_of_atoms": 0.25, "formation_energy_eV_per_atom": -0.021, "structure_is_from": "Alexandria"}], "energy_above_that_mixture_meV_per_atom": 112}, "notes_on_the_results": {"notes": ["No lower state came from starting with parallel or opposed spins. The first, coarse run had moments, which died in the relaxation."]}, "run_times": {"relaxation_and_ground_state": ["The learned potential PET-OMat, first guess at the structure, which DFT may not use (4 atoms): 8 s on 4 vCPUs (AMD EPYC).", "r²SCAN single point, 11 runs: from 5 s (4 atoms, 588 k-points, light settings) to 16 s (8 atoms, 300 k-points, spin-polarised, light settings) on 4 vCPUs (AMD EPYC), summing to 1.7 min.", "r²SCAN relaxation, 2 runs (4 atoms, 686 k-points, spin-polarised, 5 steps): 15 s each on 4 vCPUs (AMD EPYC).", "r²SCAN relaxation (4 atoms, 3,744 k-points, 5 steps): 11 s on 16 vCPUs (AMD EPYC).", "r²SCAN single point with band energies (4 atoms, 800 k-points, bands at 322 k-points): 9 s on 4 vCPUs (AMD EPYC).", "r²SCAN single point with density of states (4 atoms, 2,662 k-points): 12 s on 4 vCPUs (AMD EPYC).", "r²SCAN+SOC single point with density of states (4 atoms, 2,662 k-points): 21 s on 16 vCPUs (AMD EPYC).", "Together these used 19 vCPU-minutes."]}}